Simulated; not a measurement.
{"formula": "EuYIn2", "space_group": "P4/mmm", "property": "electric field gradients and quadrupole couplings", "method": {"name": "r²SCAN", "program": "dft", "known_error": "In our tests on 74 crystals, none a known magnet or with a U, 83 quadrupole couplings lay typically 10% from the measured ones, but small ones can be far off, and in four salts with nearly degenerate d orbitals Fe's Mössbauer splittings were mostly 1.6 to 3 times too large."}, "notes": ["The gradients are for atoms at rest. Vzz is the tensor's principal value of largest size. A coupling is the size of eQVzz/h, for the isotope's tabulated quadrupole moment Q (Stone, IAEA, INDC(NDS)-0833, 2021).", "Spin–orbit coupling is left out, which can move the gradients at and beside Eu and In. In our tests it moved some heavy elements' by next to nothing, and Bi's in Bi₂Se₃ by over half.", "We haven't compared a gradient at Eu with measurement, so the known error doesn't cover it.", "The gradients are those of the magnetic state, whose order, uneven filling of the orbitals or slight distortion can give a site a gradient or an asymmetry that the structure's symmetry forbids. Where it makes a site's atoms differ, the largest is given. An NQR line leaves out the hyperfine field of that order, which would split it.", "The remaining notes are on the crystal's structure and ground state.", "r²SCAN puts Eu's filled 4f levels too high, which narrows the gap of a compound of divalent Eu or closes it, and its volume can be 5% too small.", "A non-collinear magnetic order, of which none was calculated, may be lower.", "r²SCAN can choose the wrong magnetic order in a metal."], "caution": "Some of these results are doubtful; see the notes after them.", "values": {"sites": {"Eu": {"Vzz_1e21_V_per_m2": -3.88, "asymmetry": 0.21, "isotope": "151Eu", "quadrupole_coupling_size_MHz": 84.7, "highest_NQR_line_MHz": 25.2}, "Y": {"Vzz_1e21_V_per_m2": 2.73, "asymmetry": 0.23}, "In": {"Vzz_1e21_V_per_m2": 0.68, "asymmetry": 0.26, "Vzz_axis": "along c (towards a neighbouring In)", "isotope": "115In", "quadrupole_coupling_size_MHz": 12.7, "highest_NQR_line_MHz": 2.11}}}, "structure": {"cell": {"a": 3.839, "c": 7.694}, "sites": [["Eu", "1a", 0, 0, 0], ["Y", "1b", 0, 0, 0.5], ["In", "2h", 0.5, 0.5, 0.2675]], "relaxed_in": "r²SCAN", "starting_structure": "a calculated one from the Alexandria database"}, "ground_state": {"method": "r²SCAN", "program": "dft", "energy_above_hull_meV_per_atom": 4, "magnetic_order": "antiferromagnetic", "kind_of_order_is_decided_in_this_method": false}, "notes_on_the_results": {"notes": ["By Löwdin's projections, In's p orbital along the axis of Vzz holds 0.73 electrons, and the two across it 0.75 each on average. These counts move charge from anions to cations, so they compare only between sites with like neighbours, and to about 0.03 electron. In our tests an imbalance of under 0.2 electron followed the gradient poorly.", "At Eu and Y, a coarser mesh of k-points may change the gradient by up to a quarter, or by 0.04 × 10²¹ V/m² where it is small.", "The remaining notes are on the crystal's structure and ground state.", "Learned potentials relaxed some other structures of this formula and put them higher, and DFT didn't calculate them, so one may still be lower.", "The magnetic order is undecided, since the lowest states are too close to rank with confidence.", "In its magnetic order, a distortion strains the crystal by up to 0.4%, which is averaged out in the structure that is given."]}, "run_times": {"this_property": ["r²SCAN single point with electric field gradients, 2 runs (8 atoms, spin-polarised): 55 s (792 k-points) and 90 s (1,782 k-points) on 16 vCPUs (Intel Xeon).", "r²SCAN single point (8 atoms, 864 k-points, spin-polarised): 75 s on 16 vCPUs (Intel Xeon).", "Together these used 59 vCPU-minutes."]}}